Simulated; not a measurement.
{"formula": "C13H12BF2N3", "space_group": "P-1", "property": "relaxed structure and formation energy", "method": {"name": "r²SCAN+rVV10", "program": "dft", "known_error": "On molecular and organic crystals with hydrogen in our tests, none with a Hubbard U, it put 14 formation energies 0.1 eV per atom below their measured enthalpies, and made volumes 5% too small, on average. Its competing phases and elements may have used any of our builds. Put on one zero, their energies agreed within 0.13 meV per atom in nine of ten, but about one magnetic run in fifty ended in another state."}, "notes": ["The hull is built from a list of measured and predicted phases of these elements, in the same method. Most of those were relaxed by a learned potential and then loosely by DFT, which in a few left the potential's cell as it was.", "The formation energy leaves out zero-point energy, which matters with so much hydrogen.", "The cohesive energy is relative to free atoms, and not to free molecules.", "An organic compound can lie far above the hull and still keep, since its bonds change only over high barriers.", "The groups are judged by their atoms' distances, and leave out bonds to metals.", "A label such as C1 counts that element's sites, in the structure's order.", "The formation energy is relative to graphite, H₂ molecules, α-rhombohedral B, N₂ molecules and F₂ molecules.", "Our list of phases has no other structure of this formula, so none was compared."], "caution": "Some of these results are doubtful; see the notes after them.", "values": {"formation_energy_eV_per_atom": -0.291, "energy_above_hull_meV_per_atom": 213, "cohesive_energy_eV_per_atom": 5.15, "band_gap_eV": 1.92, "gap_is_direct": false, "least_direct_gap_eV": 1.99, "density_g_per_cm3": 1.52, "volume_Å3_per_atom": 9.12, "magnetic_order": "none", "covalent_groups_of_non_metals_per_formula_unit": {"C13H12BF2N3": 1}, "dimensions_of_bonding": 0, "is_polar": false, "nearest_neighbours_Å": {"C–H": 1.08, "C–N": 1.3, "N–N": 1.34, "B–F": 1.4}, "neighbours": {"C1, C2, C3, C4, C7, C9, C11 and C12": "1 H at 1.08 to 1.09 Å and 2 C at 1.37 to 1.40 Å (C–C–C 119 to 121°)", "C5": "3 H at 1.09 Å and 1 C at 1.50 Å", "C6, C10 and C13": "2 C at 1.40 to 1.50 Å and 1 N at 1.30 to 1.41 Å", "C8": "1 H at 1.08 Å, 1 N at 1.35 Å and 1 C at 1.37 Å (N–C–C 122°)", "H1, H2, H3, H4, H5, H6, H7, H8, H9, H10, H11 and H12": "1 C at 1.08 to 1.09 Å", "B": "2 F at 1.40 Å and 2 N at 1.53 and 1.56 Å", "N1": "1 N at 1.34 Å, 1 C at 1.41 Å and 1 B at 1.53 Å", "N2": "2 C at 1.35 and 1.36 Å (121° apart) and 1 B at 1.56 Å", "N3": "1 C at 1.30 Å and 1 N at 1.34 Å (C–N–N 121°)", "F1 and F2": "1 B at 1.40 Å"}, "lowest_mixture_of_other_formulas": [{"formula": "NH4F", "space_group": "P-43m", "share_of_atoms": 0.387, "formation_energy_eV_per_atom": -0.962, "structure_is_from": "our own calculations"}, {"formula": "C", "share_of_atoms": 0.387}, {"formula": "CH4", "space_group": "I-43m", "share_of_atoms": 0.161, "formation_energy_eV_per_atom": -0.258, "structure_is_from": "the Materials Project"}, {"formula": "BN", "space_group": "P6_3/mmc", "share_of_atoms": 0.065, "formation_energy_eV_per_atom": -1.409, "structure_is_from": "the Materials Project"}], "energy_above_that_mixture_meV_per_atom": 213}, "structure": {"cell": {"a": 7.326, "b": 8.293, "c": 10.753, "alpha": 69.72, "beta": 72.85, "gamma": 70.34}, "sites": [["C", "2i", 0.0289, 0.4797, 0.1982], ["C", "2i", 0.0368, 0.4506, 0.6911], ["C", "2i", 0.068, 0.6279, 0.8172], ["C", "2i", 0.2, 0.4928, 0.594], ["C", "2i", 0.2056, 0.1079, 0.458], ["C", "2i", 0.2349, 0.6683, 0.7206], ["C", "2i", 0.298, 0.6006, 0.6079], ["C", "2i", 0.3001, 0.1166, 0.9041], ["C", "2i", 0.3445, 0.8826, 0.273], ["C", "2i", 0.3946, 0.1086, 0.3551], ["C", "2i", 0.4053, 0.2274, 0.9016], ["C", "2i", 0.4136, 0.7724, 0.1889], ["C", "2i", 0.4563, 0.9933, 0.268], ["H", "2i", 0.0371, 0.6359, 0.3195], ["H", "2i", 0.0165, 0.6776, 0.9055], ["H", "2i", 0.0771, 0.1654, 0.4099], ["H", "2i", 0.1552, 0.5122, 0.1213], ["H", "2i", 0.1596, 0.1073, 0.9723], ["H", "2i", 0.1933, 0.1858, 0.5247], ["H", "2i", 0.2012, 0.9729, 0.5195], ["H", "2i", 0.2033, 0.886, 0.3423], ["H", "2i", 0.2521, 0.4421, 0.5058], ["H", "2i", 0.327, 0.688, 0.1913], ["H", "2i", 0.3473, 0.3119, 0.9691], ["H", "2i", 0.4235, 0.6345, 0.5317], ["B", "2i", 0.2372, 0.8846, 0.8397], ["N", "2i", 0.3336, 0.7772, 0.7361], ["N", "2i", 0.3685, 0.0086, 0.8219], ["N", "2i", 0.4953, 0.2133, 0.3521], ["F", "2i", 0.0484, 0.9911, 0.8217], ["F", "2i", 0.224, 0.7741, 0.9726]], "relaxed_in": "r²SCAN+rVV10", "before_relaxation": {"source": "a measured one from the Crystallography Open Database", "space_group": "P-1", "cell": {"a": 7.417, "b": 8.378, "c": 11.034, "alpha": 70.3, "beta": 73.13, "gamma": 71.44}, "sites": [["C", "2i", 0.0226, 0.4854, 0.2023], ["C", "2i", 0.0418, 0.4481, 0.6889], ["C", "2i", 0.0718, 0.6229, 0.8132], ["C", "2i", 0.2003, 0.4933, 0.595], ["C", "2i", 0.2107, 0.1096, 0.4511], ["C", "2i", 0.2335, 0.6675, 0.7193], ["C", "2i", 0.296, 0.6023, 0.6089], ["C", "2i", 0.3025, 0.1125, 0.901], ["C", "2i", 0.3483, 0.8849, 0.2703], ["C", "2i", 0.3982, 0.1103, 0.3517], ["C", "2i", 0.4066, 0.2229, 0.8984], ["C", "2i", 0.4161, 0.7762, 0.1885], ["C", "2i", 0.4584, 0.9953, 0.2659], ["H", "2i", 0.022, 0.629, 0.3223], ["H", "2i", 0.024, 0.666, 0.8913], ["H", "2i", 0.098, 0.152, 0.4094], ["H", "2i", 0.134, 0.518, 0.1361], ["H", "2i", 0.183, 0.105, 0.9579], ["H", "2i", 0.197, 0.184, 0.5053], ["H", "2i", 0.207, 0.992, 0.5088], ["H", "2i", 0.227, 0.888, 0.3304], ["H", "2i", 0.251, 0.449, 0.5166], ["H", "2i", 0.338, 0.703, 0.1909], ["H", "2i", 0.355, 0.296, 0.9582], ["H", "2i", 0.401, 0.634, 0.5451], ["B", "2i", 0.2401, 0.8779, 0.8396], ["N", "2i", 0.3297, 0.7782, 0.7357], ["N", "2i", 0.3694, 0.0046, 0.821], ["N", "2i", 0.4986, 0.2128, 0.3504], ["F", "2i", 0.0541, 0.9789, 0.8278], ["F", "2i", 0.2351, 0.7686, 0.966]]}}, "measured": ["Measured at 173 K: a = 7.417 Å, b = 8.378 Å, c = 11.034 Å, α = 70.30°, β = 73.13° and γ = 71.44° (Yang et al., Chemical Science, 2012; COD 1514964). The relaxed volume is 5.6% smaller. In the measured cell, the relaxed fractional coordinates put every atom but H within 0.11 Å of its measured place, and every H within 0.22 Å. A measured place of H is often rough, above all where it was found with X-rays, which hardly see H and put it too near the atom that it is bonded to."], "notes_on_the_results": {"notes": ["DFT reaches this structure both by itself and after a learned potential has taken the relaxation's first steps. No distortion of lower symmetry was looked for, except any that an order of spins or orbitals brings, so the crystal may be unstable against one.", "Its volume ends 6% smaller than in the measured structure from which it began. The calculation leaves out thermal and zero-point expansion.", "The strongest bonds, judged by their lengths, form separate C₁₃H₁₂BN₃F₂ groups, and the shortest contact between those is H–H at 2.19 Å. Between atoms other than H it is C–F at 3.03 Å.", "The NH₄F in the mixture lies 11 meV per atom below a measured form, which is in space group P6_3mc (COD 2107259).", "No moments survive from a start with parallel spins.", "The band gap is indirect, from the zone-boundary point k = (0.5, 0.5, 0) to the zone-boundary point k = (0, 0.5, 0). The least direct gap lies at the zone-boundary point k = (0.5, 0.5, 0). Here k is in the reciprocal axes of the conventional cell.", "In our tests on crystals of molecules, so narrow a gap in r²SCAN+rVV10 was typically 25 to 40% narrower than HSE06's, which may itself be too narrow."]}, "run_times": {"relaxation_and_ground_state": ["The learned potential PET-MAD, first guess at the structure, which DFT may not use (62 atoms): 54 s on 4 vCPUs (AMD EPYC).", "r²SCAN+rVV10 single point, 2 runs (62 atoms, 18 k-points, spin-polarised): 16 to 26 s each on 16 vCPUs (Intel Xeon).", "r²SCAN+rVV10 relaxation, 4 runs (62 atoms): from 10 s (18 k-points, 2 steps) to 34 s (18 k-points, 14 steps) on 16 vCPUs (AMD EPYC), summing to 83 s.", "r²SCAN+rVV10 single point with band energies, 3 runs (62 atoms, 18 k-points): from 15 s (bands at 45 k-points) to 22 s (bands at 95 k-points) on 16 vCPUs (AMD EPYC), summing to 57 s.", "Together these used 52 vCPU-minutes."]}}